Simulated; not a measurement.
{"formula": "Na2Cu(SeO4)2", "space_group": "P-1", "property": "orbital make-up of the electronic states", "method": {"name": "r²SCAN+U (U = 3 eV on Cu), with Löwdin's projections of the states", "program": "our DFT code", "known_error": "In our tests on eleven compounds of Cr to Ni, VASP's U, which acts on other orbitals than our DFT code's, gave the d states 1 to 9 points more of the valence edge, in one made the lowest empty state another band's, and moved the d states' centre up by up to 0.4 eV and the anion's p down by up to 0.6 in the five where those were compared, while another choice of orbitals often changes a share by 10 to 60% of itself."}, "notes": ["Our DFT code projects the states on free atoms' orbitals, made orthogonal by Löwdin's method, and our own script averages over energy, so counts and shares are approximate.", "A shell's centre is the mean energy of the middle 80% of its filled states, over all its element's atoms, and its marks are the means around their 10% and 90% points. Its count includes its share of the bonds, so a formally empty shell has one too.", "What a shell has below the lowest energy that is counted, as in the 2s bands of N, O and F, is left out, so its count can be short.", "Energies are from the valence-band top, and states are counted down to −12 eV. A shell may have gaps between its marks, so its centre is a mean and needn't be a level. Weight in a distant band can pull a mark far out, and the centre too.", "The U lowers the filled states of the shell that it acts on and raises the empty ones, so these figures depend on its size.", "The shares of the highest filled and the lowest empty state are means over any states that are degenerate with them. Those within 0.3 eV can differ, since a flatter band nearby can outweigh that state.", "The rest of the states lies in shells that aren't named, such as most elements' outer s, or in no orbital, as between the atoms. Most metals' empty p shells aren't projected on, so their neighbours' counts and shares take in part of that weight.", "These states are calculated without spin–orbit coupling, which would split Se 4p.", "The remaining notes are on the crystal's structure and ground state.", "In our tests on ten oxides and oxychlorides of divalent Cu, the gap in r²SCAN with a U missed measured ones by 0.4 eV on average, and was from 1.0 too narrow to 0.4 too wide.", "r²SCAN+U can choose the wrong magnetic order, or give one to a crystal that really has none."], "caution": "The crystal's structure or ground state is in some doubt; see the notes after the results.", "structure": {"cell": {"a": 4.843, "b": 5.904, "c": 7.139, "alpha": 73.47, "beta": 85.2, "gamma": 71.64}, "sites": [["Na", "2i", 0.2971, 0.2685, 0.3168], ["Cu", "1a", 0, 0, 0], ["Se", "2i", 0.3841, 0.3107, 0.789], ["O", "2i", 0.2269, 0.6027, 0.6855], ["O", "2i", 0.2329, 0.2128, 0.0046], ["O", "2i", 0.2776, 0.7057, 0.1602], ["O", "2i", 0.3757, 0.1305, 0.6554]], "relaxed_in": "r²SCAN+U (U = 3 eV on Cu)", "starting_structure": "a calculated one from the Open Quantum Materials Database"}, "values": {"filled_shells": {"Cu 3d": {"electrons_per_atom": 9.2, "centre_eV": -3.17, "lower_mark_eV": -5.3, "upper_mark_eV": -1.4}, "Se 4p": {"electrons_per_atom": 1.4, "centre_eV": -5.46, "lower_mark_eV": -6.4, "upper_mark_eV": -3.2}, "O 2p": {"electrons_per_atom": 4.9, "centre_eV": -2.42, "lower_mark_eV": -6.2, "upper_mark_eV": -0.6}}, "shares_within_0.3_eV_of_the_valence_band_top_percent": {"O 2p": 80, "Cu 3d": 17, "the rest": 3}, "shares_within_0.3_eV_of_the_conduction_band_bottom_percent": {"Cu 3d": 66, "O 2p": 27, "Se 4p": 1, "the rest": 6}, "shares_of_the_highest_filled_state_percent": {"O 2p": 83, "Cu 3d": 15, "the rest": 2}, "shares_of_the_lowest_empty_state_percent": {"Cu 3d": 65, "O 2p": 27, "Se 4p": 2, "the rest": 6}, "other_spins_edge_below_the_valence_band_top_eV": 0.35, "other_spins_edge_above_the_conduction_band_bottom_eV": 1.41, "top_and_bottom_have_opposite_spins": true}, "ground_state": {"method": "r²SCAN+U", "program": "our DFT code", "energy_above_hull_meV_per_atom": 0, "magnetic_order": "ferromagnetic", "kind_of_order_is_decided_in_this_method": false}, "notes_on_the_results": {"notes": ["The remaining notes are on the crystal's structure and ground state.", "The magnetic order is undecided, since the lowest states are too close to rank with confidence.", "The gap depends on the order: in r²SCAN+U and on the same k-points, another state, with opposed spins and no net moment, has a gap that is 0.06 eV wider.", "The electrons with a U may settle in several states, and this is the lowest that a search found in this cell."]}, "run_times": {"this_property": ["Our DFT code, r²SCAN+U single point with density of states (13 atoms, 120 k-points, 1,056-point k-mesh for the density of states, spin-polarised): 1.9 min on 16 vCPUs (Intel Xeon)."]}}